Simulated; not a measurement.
{"formula": "CsMn2P2", "space_group": "I4/mmm", "property": "plasma frequency and Fermi velocity", "method": {"name": "r²SCAN", "program": "The DFT code and BoltzTraP2 26.3.1", "known_error": "In our tests on 28 metals, its plasma frequencies missed the measured ones by 13% in the median and were mostly too high, most of all in the magnets Fe and FeSn, at 1.7 and 2.6 times the measured."}, "notes": ["BoltzTraP2 interpolated the bands from 225 irreducible k-points. The sums over the Fermi surface are at 300 K, without spin–orbit coupling. The plasma frequency is Drude's, unscreened. All electrons are taken to have one mean free path λ, which isn't calculated. Correlations that make electrons heavier are left out.", "These are the figures of the magnetic order that is given, and can change much with that order.", "The remaining notes are on the crystal's structure and ground state.", "r²SCAN can give a metal moments that are too large, or that the real one lacks, and can choose the wrong order.", "r²SCAN's large moments on Mn made several metals' volumes over 5% too large in our tests."], "values": {"plasma_frequency_eV": 1.65, "rms_fermi_velocity_1e5_m_per_s": 1.79, "resistivity_times_mean_free_path_1e-16_ohm_m2": 36.8, "lowest_plasma_frequency_eV": 0.6, "highest_plasma_frequency_eV": 1.97, "resistivity_times_mean_free_path_along_best_axis_1e-16_ohm_m2": 26.1, "resistivity_times_mean_free_path_along_worst_axis_1e-16_ohm_m2": 211}, "structure": {"cell": {"a": 4.178, "c": 13.954}, "sites": [["Cs", "2a", 0, 0, 0], ["Mn", "4d", 0, 0.5, 0.25], ["P", "4e", 0, 0, 0.3319]], "relaxed_in": "r²SCAN", "starting_structure": "a measured one from the Crystallography Open Database"}, "ground_state": {"method": "r²SCAN", "program": "dft", "energy_above_hull_meV_per_atom": 0, "magnetic_order": "antiferromagnetic"}, "notes_on_the_results": {"notes": ["The plasma frequency is 1.97 eV in the ab plane and 0.60 along c, with a root mean square of 1.65.", "The resistivity times λ is 26.1 × 10⁻¹⁶ Ω m² in the ab plane and 211 along c, with a harmonic mean of 36.8."]}, "run_times": {"this_property": ["r²SCAN single point with band energies, 5 runs (10 atoms, 392 k-points, spin-polarised): from 11 s (bands at 44 k-points) to 26 s (bands at 320 k-points) on 16 vCPUs (AMD EPYC), summing to 88 s.", "BoltzTraP2, band interpolation and Boltzmann transport, 3 runs (10 atoms): from 3 s (12 bands, 44 irreducible k-points) to 4 s (10 bands, 98 irreducible k-points) on 4 vCPUs (Intel Xeon), summing to 10 s.", "Together these used 24 vCPU-minutes."]}}